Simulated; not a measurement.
{"formula": "Ba2SrZn3", "space_group": "P4/mmm", "property": "electric field gradients and quadrupole couplings", "method": {"name": "r²SCAN", "program": "dft", "known_error": "In our tests on 74 crystals, 83 quadrupole couplings of various elements lay typically 10% from the measured ones, and within 25% four times in five, though small ones can be far off."}, "notes": ["The gradients are for atoms at rest. Vzz is the tensor's principal value of largest size. A coupling is the size of eQVzz/h, for the isotope's tabulated quadrupole moment Q (Stone, IAEA, INDC(NDS)-0833, 2021). A site's number counts its element's sites in the structure's order."], "caution": "Some of these results are doubtful; see the notes after them.", "values": {"sites": {"Ba": {"Vzz_1e21_V_per_m2": -1.7, "asymmetry": 0.0, "isotope": "137Ba", "quadrupole_coupling_size_MHz": 9.72, "highest_NQR_line_MHz": 4.86}, "Sr": {"Vzz_1e21_V_per_m2": 1.93, "asymmetry": 0.0, "isotope": "87Sr", "quadrupole_coupling_size_MHz": 14.2, "highest_NQR_line_MHz": 2.37}, "Zn1": {"Vzz_1e21_V_per_m2": 0.04}, "Zn2": {"Vzz_1e21_V_per_m2": -0.01}}}, "structure": {"cell": {"a": 4.009, "c": 12.017}, "sites": [["Ba", "2g", 0, 0, 0.328], ["Sr", "1a", 0, 0, 0], ["Zn", "1d", 0.5, 0.5, 0.5], ["Zn", "2h", 0.5, 0.5, 0.1527]], "relaxed_in": "r²SCAN", "starting_structure": "a calculated one from the Alexandria database"}, "ground_state": {"method": "r²SCAN", "program": "dft", "energy_above_hull_meV_per_atom": 42, "magnetic_order": "none"}, "notes_on_the_results": {"notes": ["At Zn2, a coarser mesh of k-points changes the gradient by 150%.", "At Ba and Sr, a coarser mesh of k-points may change the gradient by up to a quarter, or by 0.04 × 10²¹ V/m² where it is small.", "At Zn1 the asymmetry comes out as 0.00, with Vzz along c, and 67Zn's coupling and highest NQR line as 0.111 and 0.033 MHz. Only Vzz is given as a value, and it shows only that the gradient is near zero, since in a metal so small a one may be mostly the k-mesh's noise.", "At Zn2 the asymmetry comes out as 0.00, with Vzz along c (towards a neighbouring Zn), and 67Zn's coupling and highest NQR line as 0.035 and 0.01 MHz. Only Vzz is given as a value, and it shows only that the gradient is near zero, since in a metal so small a one may be mostly the k-mesh's noise."]}, "run_times": {"this_property": ["r²SCAN single point with electric field gradients (6 atoms, 2,000 k-points): 9 s on 16 vCPUs (AMD EPYC).", "r²SCAN single point with electric field gradients (6 atoms, 968 k-points): 19 s on 4 vCPUs (AMD EPYC).", "Together these used 3.7 vCPU-minutes."]}}